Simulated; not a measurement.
{"formula": "Cs2AgGaCl6", "space_group": "Fm-3m", "property": "relaxed structure and formation energy", "method": {"name": "r²SCAN+rVV10", "program": "dft"}, "notes": ["A learned potential took the relaxation's first steps, and DFT finished it. No distortion of lower symmetry was looked for, except any that an order of spins or orbitals brings, so the crystal may be unstable against one.", "The hull is built from a list of measured and predicted phases of these elements, in the same method. Most of those were relaxed by a learned potential and then loosely by DFT, which in a few left the potential's cell as it was.", "In our tests the cohesive energies of 22 transition metals missed by 0.4 eV per atom on average, and a compound carries its elements' errors in proportion.", "The formation energy is relative to bcc Cs, fcc Ag, α-Ga and Cl₂ molecules.", "Our list of phases has no other structure of this formula, so none was compared.", "The relaxed crystal is itself among the listed phases, one from the Materials Project.", "r²SCAN+rVV10 puts Cu's and Ag's filled d levels too high, so such a compound's gap is typically 1 to 2 eV too narrow, and can close."], "values": {"formation_energy_eV_per_atom": -1.704, "energy_above_hull_meV_per_atom": 11, "cohesive_energy_eV_per_atom": 3.27, "band_gap_eV": 1.44, "gap_is_direct": true, "least_direct_gap_eV": 1.44, "density_g_per_cm3": 4.13, "volume_Å3_per_atom": 26.4, "magnetic_order": "none", "dimensions_of_bonding": 3, "is_polar": false, "nearest_neighbours_Å": {"Ga–Cl": 2.39, "Ag–Cl": 2.7, "Cs–Cl": 3.6}, "neighbours": {"Cs": "12 Cl at 3.60 Å [CsCl₁₂ cuboctahedron]", "Ag": "6 Cl at 2.70 Å [AgCl₆ octahedron]", "Ga": "6 Cl at 2.39 Å [GaCl₆ octahedron]", "Cl": "1 Ga at 2.39 Å, 1 Ag at 2.70 Å (Ga–Cl–Ag 180°) and 4 Cs at 3.60 Å"}, "lowest_mixture_of_other_formulas": [{"formula": "CsGaCl4", "space_group": "Pnma", "share_of_atoms": 0.6, "formation_energy_eV_per_atom": -1.846, "structure_is_from": "the Materials Project"}, {"formula": "CsAgCl2", "space_group": "Cmcm", "share_of_atoms": 0.4, "formation_energy_eV_per_atom": -1.518, "structure_is_from": "the Materials Project"}], "energy_above_that_mixture_meV_per_atom": 11}, "structure": {"cell": {"a": 10.184}, "sites": [["Cs", "8c", 0.25, 0.25, 0.25], ["Ag", "4a", 0, 0, 0], ["Ga", "4b", 0.5, 0.5, 0.5], ["Cl", "24e", 0.2656, 0, 0]], "relaxed_in": "r²SCAN+rVV10", "before_relaxation": {"source": "a calculated one from the Open Quantum Materials Database", "space_group": "Fm-3m", "cell": {"a": 10.367}, "sites": [["Cs", "8c", 0.25, 0.25, 0.25], ["Ag", "4a", 0, 0, 0], ["Ga", "4b", 0.5, 0.5, 0.5], ["Cl", "24e", 0.2667, 0, 0]]}}, "notes_on_the_results": {"notes": ["Through its 6 Cl, Ag shares corners with 6 Ga. Through its 6 Cl, Ga shares corners with 6 Ag. That count leaves out Cs.", "No moments survive from a start with parallel spins.", "The band gap is direct, at Γ."], "on_the_method": {"known_error": "On compounds with a large volume per atom in our tests, it missed measured formation enthalpies by 0.06 eV per atom and volumes by 1.7% on average. Its competing phases and elements may have used any of our builds. Put on one zero, their energies agreed within 0.13 meV per atom in nine of ten, but about one magnetic run in fifty ended in another state."}}, "run_times": {"relaxation_and_ground_state": ["The learned potential PET-MAD, first guess at the structure, which DFT may not use (10 atoms): 17 s on 4 vCPUs (AMD EPYC).", "r²SCAN+rVV10 single point, 2 runs (10 atoms): 4 s (5×5×5 k-mesh) and 6 s (4×4×4 k-mesh, spin-polarised) on 4 vCPUs (AMD EPYC).", "r²SCAN+rVV10 relaxation (10 atoms, 4×4×4 k-mesh, 5 steps): 6 s on 4 vCPUs (AMD EPYC).", "r²SCAN+rVV10 single point with band energies, 2 runs (10 atoms, 4×4×4 k-mesh): 5 s (bands at 2 k-points) and 8 s (bands at 20 k-points) on 4 vCPUs (AMD EPYC).", "Together these used 3.1 vCPU-minutes."]}}